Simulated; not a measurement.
{"material": "I4/mmm Y₂BiO₂(001) on Pnma Ni₃B(010)", "family": "joints between two conductors", "design": {"substrate": "Ni3B", "film": "Y2BiO2", "fit": 1}, "method": "One abrupt interface between two stoichiometric slabs in vacuum, at 0 K, with the film strained to the substrate. Each crystal was relaxed beforehand in r²SCAN+rVV10 in VASP. The learned potential PET-MAD ranked its faces and endings, and with D3 chose the arrangement, and but for a ferromagnet set the film's thinning and inner displacements and each slab's far face, which DFT holds as they are. r²SCAN+rVV10 in our DFT code (PAW, 480 eV, dipole correction) relaxed up to 6 Å on each side of the interface, and the same atoms of each slab alone, for up to three pairs of endings. The values are those of the pair with the highest work of separation less what its two cuts cost in the potential.", "check_against_measurements": {"summary": "The works were compared with published values for 30 pairs. The 6 pairs of solid elements, whose values rest on estimated surface energies, were 0.27 J/m² off (root mean square), but the 24 of a metal on a carbide, nitride or boride, mostly measured as liquid drops and then raised by 28% (the median by which the solid metals' calculated surface energies exceed their liquids' measured surface tensions), were 1.3 J/m² too high on average, and their differences hardly beat predicting none (1.15 against 1.26 J/m²). The work functions of 41 faces, nearly all of elements, were 0.31 eV off, and 0.11 eV too low on average. Works between other compounds, and the distance, are unchecked. About a fifth of the library was added after this comparison: most of its magnets, ordered alloys and semimetals, every crystal of over 24 atoms, and those with Pr, Nd or a noble gas.", "properties": {"work of separation": {"bar": "missed, with an error in a change of 1.18 J/m², against a bar of 0.45 and 1.44 for predicting no change", "least_change_taken_as_resolved": "1.45 J/m²"}, "contact potential": {"bar": "missed, with an error in a change of 0.41 eV, against a bar of 0.30 and 0.82 for predicting no change", "least_change_taken_as_resolved": "0.45 eV"}}}, "warnings": ["Nothing tests whether the two crystals would react, or whether this interface could be grown. Other faces, endings or oxygen contents can give very different values."], "caution": "Some of these results are doubtful; see the notes after them.", "substrate": {"formula": "Ni3B", "space_group": "Pnma", "lattice_lengths_A": [5.139, 6.54, 4.328], "face": "(010)", "cells_in_the_ending": 1, "outer_planes_before_relaxing": "Ni₂, Ni₂ at 0.8 Å, Ni₂B₂ at 2.0 Å", "bare_work_function_eV": 4.91}, "film": {"formula": "Y2BiO2", "space_group": "I4/mmm", "lattice_lengths_A": [3.855, 3.855, 13.401], "face": "(001)", "cells_in_the_ending": 1, "outer_planes_before_relaxing": "Y, O₂ at 1.1 Å, Y at 2.2 Å", "bare_work_function_eV": 4.0}, "fit": "6 cells of Y₂BiO₂(001) on 4 of Ni₃B(010), with [210] along [001], in 89.0 Å² and 188 atoms; the film is strained by +4.2% and −4.2% in the plane and +0.2% along its normal", "values": {"work_of_separation_J_per_m2": 3.12, "shortest_distance_across_A": 2.56, "contact_potential_eV": -0.91}, "standard_errors": {"work_of_separation_J_per_m2": 0.05, "contact_potential_eV": 0.11, "shortest_distance_across_A": 0.01}, "definitions": {"work_of_separation_J_per_m2": "The energy to part the interface into two relaxed slabs, with the film still strained.", "shortest_distance_across_A": "The shortest distance between an atom of the substrate and one of the film.", "contact_potential_eV": "The film's work function less the substrate's, on the bare faces that join.", "standard_errors": "Rough allowances for tied endings, a field in a slab or charge in r²SCAN's bands. They aren't statistical, and leave out the method's own error."}, "search": ["the learned potential PET-MAD, with D3's dispersion, relaxed 48 placings of 6 pairs of endings, and has a work of separation of 3.15 J/m² for this one", "Ni₃B ends, before relaxing and in one cell of its face, in Ni₂, Ni₂ at 0.8 Å, Ni₂B₂ at 2.0 Å", "Y₂BiO₂ ends, before relaxing and in one cell of its face, in Y, O₂ at 1.1 Å, Y at 2.2 Å"], "other_endings": ["in the same DFT with Ni₃B ending in Ni₂B₂, Ni₂ at 1.2 Å, Ni₂ at 2.0 Å, which ranks 0.10 J/m² behind: contact potential −1.14 eV and work of separation 3.02 J/m²", "in the same DFT with Y₂BiO₂ ending in Bi, Y at 2.2 Å, which ranks 0.18 J/m² behind: contact potential −0.14 eV and work of separation 2.88 J/m²", "another pair of endings ties with the first, in this ranking or in the potential's alone, so its values could have come first"], "bonding": "shortest distance across 2.56 Å (Y–Ni, the film's atom first); contacts within 1.17 times their covalent radii and 0.7 Å of both atoms' shortest: Y–Ni 21.4 per nm² at 2.56–3.54 Å", "structure": {"cell_A": [[-8.655, 0.0, 0.0], [-4.328, -10.278, 0.0], [0.0, 0.0, 38.4]], "symbols": "Ni Ni B B Ni Ni Ni Ni Ni Ni B B Ni Ni Ni Ni Ni Ni B B Ni Ni Ni Ni Ni Ni B B Ni Ni Ni Ni Ni Ni B B Ni Ni Ni Ni Ni Ni B B Ni Ni Ni Ni Ni Ni B B Ni Ni Ni Ni Ni Ni B B Ni Ni Ni Ni Ni Ni B B Ni Ni Ni Ni Ni Ni B B Ni Ni Ni Ni Ni Ni B B Ni Ni Ni Ni Ni Ni B B Ni Ni Ni Ni Ni Ni B B Ni Ni Ni Ni Ni Ni B B Ni Ni Ni Ni Ni Ni B B Ni Ni Ni Ni Ni Ni B B Ni Ni Ni Ni Bi Y O O Y Bi Y O O Y Bi Y O O Y Bi Y O O Y Bi Y O O Y Bi Y O O Y Bi Y O O Y Bi Y O O Y Bi Y O O Y Bi Y O O Y Bi Y O O Y Bi Y O O Y", "substrate_atoms": 128, "positions_from_the_learned_potential_A": [[-4.89, -0.16, 6.58], [-5.93, -2.73, 6.58], [-8.49, -1.95, 6.73], [-6.66, -4.52, 6.73], [-8.01, -3.53, 7.68], [-7.14, -0.96, 7.68], [-4.99, -1.65, 8.61], [-5.84, -4.22, 8.61], [-8.08, -4.99, 9.8], [-7.07, -2.42, 9.8], [-4.58, -3.18, 9.83], [-6.24, -0.61, 9.83], [-5.82, -4.21, 11.04], [-5.0, -1.64, 11.04], [-7.16, -0.93, 11.85], [-7.99, -3.5, 11.85], [-4.89, -0.14, 13.08], [-5.93, -2.71, 13.08], [-8.39, -1.96, 13.08], [-6.76, -4.53, 13.08], [-7.99, -3.51, 14.3], [-7.14, -0.94, 14.29], [-4.98, -1.63, 15.13], [-5.82, -4.21, 15.1], [-8.07, -4.98, 16.34], [-7.05, -2.46, 16.28], [-4.61, -3.16, 16.37], [-6.22, -0.6, 16.36], [-5.78, -4.25, 17.59], [-5.17, -1.73, 17.71], [-7.39, -0.89, 18.07], [-7.88, -3.43, 18.31], [-0.56, -0.16, 6.58], [-1.61, -2.73, 6.58], [-4.16, -1.95, 6.73], [-2.33, -4.52, 6.73], [-3.69, -3.53, 7.68], [-2.81, -0.96, 7.68], [-9.31, -1.65, 8.61], [-10.17, -4.22, 8.61], [-3.76, -4.99, 9.8], [-2.74, -2.42, 9.8], [-8.91, -3.18, 9.83], [-1.91, -0.61, 9.83], [-10.15, -4.21, 11.04], [-9.32, -1.64, 11.04], [-2.83, -0.93, 11.85], [-3.66, -3.5, 11.85], [-0.56, -0.14, 13.08], [-1.6, -2.71, 13.08], [-4.06, -1.96, 13.08], [-2.43, -4.53, 13.08], [-3.66, -3.5, 14.3], [-2.82, -0.94, 14.3], [-9.32, -1.67, 15.13], [-10.14, -4.2, 15.14], [-3.77, -5.0, 16.33], [-2.73, -2.43, 16.29], [-8.94, -3.16, 16.42], [-1.88, -0.6, 16.36], [-10.05, -4.26, 17.71], [-0.85, -1.72, 17.7], [-3.02, -0.91, 18.2], [-3.58, -3.48, 18.21], [-4.89, -5.3, 6.58], [-5.93, -7.87, 6.58], [-8.49, -7.09, 6.73], [-6.66, -9.66, 6.73], [-8.01, -8.67, 7.68], [-7.14, -6.1, 7.68], [-4.99, -6.79, 8.61], [-5.84, -9.36, 8.61], [-8.08, -10.13, 9.8], [-7.07, -7.56, 9.8], [-4.58, -8.31, 9.83], [-6.24, -5.75, 9.83], [-5.82, -9.35, 11.04], [-5.0, -6.78, 11.04], [-7.16, -6.07, 11.85], [-7.99, -8.64, 11.85], [-4.89, -5.28, 13.08], [-5.93, -7.85, 13.08], [-8.39, -7.1, 13.08], [-6.76, -9.67, 13.08], [-8.01, -8.64, 14.29], [-7.15, -6.06, 14.3], [-4.98, -6.77, 15.11], [-5.86, -9.34, 15.1], [-8.09, -10.11, 16.28], [-7.03, -7.55, 16.27], [-4.62, -8.31, 16.35], [-6.18, -5.74, 16.35], [-5.73, -9.42, 17.65], [-5.04, -6.84, 17.66], [-7.21, -6.08, 18.24], [-7.85, -8.53, 18.17], [-9.22, -5.3, 6.58], [-10.26, -7.87, 6.58], [-4.16, -7.09, 6.73], [-10.99, -9.66, 6.73], [-3.69, -8.67, 7.68], [-2.81, -6.1, 7.68], [-9.31, -6.79, 8.61], [-10.17, -9.36, 8.61], [-12.41, -10.13, 9.8], [-11.39, -7.56, 9.8], [-8.91, -8.31, 9.83], [-10.57, -5.75, 9.83], [-10.15, -9.35, 11.04], [-9.32, -6.78, 11.04], [-2.83, -6.07, 11.85], [-3.66, -8.64, 11.85], [-9.22, -5.28, 13.08], [-10.25, -7.85, 13.08], [-4.06, -7.1, 13.08], [-11.09, -9.67, 13.08], [-3.67, -8.63, 14.29], [-2.82, -6.06, 14.3], [-9.31, -6.76, 15.11], [-10.18, -9.35, 15.14], [-12.48, -10.14, 16.19], [-11.38, -7.53, 16.29], [-8.96, -8.3, 16.35], [-10.54, -5.71, 16.38], [-9.97, -9.46, 17.71], [-9.4, -6.8, 17.61], [-2.92, -6.03, 18.29], [-12.14, -8.72, 18.1], [-10.16, -8.75, 31.82], [-9.09, -6.19, 29.35], [-10.89, -7.05, 28.3], [-8.36, -7.9, 28.17], [-10.17, -8.76, 27.14], [-9.08, -6.19, 24.94], [-10.17, -8.72, 22.73], [-8.38, -7.88, 21.69], [-10.9, -7.04, 21.49], [-9.09, -6.2, 20.44], [-0.78, -0.18, 31.82], [-4.04, -7.9, 29.35], [-5.84, -8.76, 28.3], [-11.97, -9.62, 28.17], [-0.79, -0.19, 27.14], [-4.04, -7.9, 24.94], [-0.79, -0.2, 22.75], [-11.98, -9.6, 21.72], [-5.85, -8.76, 21.56], [-4.07, -7.89, 20.54], [-4.39, -1.9, 31.82], [-7.64, -9.62, 29.35], [-5.12, -0.19, 28.3], [-2.59, -1.05, 28.17], [-4.4, -1.91, 27.14], [-7.64, -9.61, 24.94], [-4.38, -1.94, 22.7], [-2.57, -1.08, 21.7], [-5.11, -0.19, 21.58], [-7.64, -9.63, 20.59], [-7.99, -3.61, 31.82], [-6.92, -1.05, 29.35], [-8.72, -1.91, 28.3], [-6.2, -2.76, 28.17], [-8.01, -3.62, 27.14], [-6.92, -1.05, 24.94], [-8.0, -3.64, 22.68], [-6.18, -2.8, 21.65], [-8.71, -1.89, 21.54], [-6.91, -1.03, 20.58], [-2.95, -5.32, 31.82], [-1.87, -2.77, 29.35], [-3.68, -3.62, 28.3], [-9.81, -4.48, 28.17], [-2.96, -5.33, 27.14], [-1.87, -2.76, 24.94], [-2.94, -5.31, 22.66], [-9.79, -4.47, 21.63], [-3.66, -3.62, 21.45], [-1.83, -2.75, 20.44], [-6.55, -7.03, 31.82], [-5.48, -4.48, 29.35], [-7.28, -5.33, 28.3], [-4.76, -6.19, 28.17], [-6.56, -7.05, 27.14], [-5.48, -4.47, 24.94], [-6.58, -7.02, 22.71], [-4.77, -6.16, 21.67], [-7.28, -5.34, 21.47], [-5.47, -4.48, 20.42]], "relaxed_positions_A": [[-4.89, -0.16, 6.58], [-5.93, -2.73, 6.58], [-8.49, -1.95, 6.73], [-6.66, -4.52, 6.73], [-8.01, -3.53, 7.68], [-7.14, -0.96, 7.68], [-4.99, -1.65, 8.61], [-5.84, -4.22, 8.61], [-8.08, -4.99, 9.8], [-7.07, -2.42, 9.8], [-4.58, -3.18, 9.83], [-6.24, -0.61, 9.83], [-5.82, -4.21, 11.04], [-5.0, -1.64, 11.04], [-7.16, -0.93, 11.85], [-7.99, -3.5, 11.85], [-4.89, -0.14, 13.08], [-5.93, -2.71, 13.08], [-8.39, -1.96, 13.08], [-6.76, -4.53, 13.08], [-7.99, -3.51, 14.3], [-7.15, -0.94, 14.29], [-5.0, -1.64, 15.14], [-5.81, -4.22, 15.11], [-8.08, -4.98, 16.36], [-7.05, -2.46, 16.3], [-4.61, -3.16, 16.39], [-6.23, -0.59, 16.38], [-5.8, -4.23, 17.61], [-5.16, -1.72, 17.71], [-7.37, -0.9, 18.11], [-7.9, -3.44, 18.31], [-0.56, -0.16, 6.58], [-1.61, -2.73, 6.58], [-4.16, -1.95, 6.73], [-2.33, -4.52, 6.73], [-3.69, -3.53, 7.68], [-2.81, -0.96, 7.68], [-9.31, -1.65, 8.61], [-10.17, -4.22, 8.61], [-3.76, -4.99, 9.8], [-2.74, -2.42, 9.8], [-8.91, -3.18, 9.83], [-1.91, -0.61, 9.83], [-10.15, -4.21, 11.04], [-9.32, -1.64, 11.04], [-2.83, -0.93, 11.85], [-3.66, -3.5, 11.85], [-0.56, -0.14, 13.08], [-1.6, -2.71, 13.08], [-4.06, -1.96, 13.08], [-2.43, -4.53, 13.08], [-3.66, -3.49, 14.31], [-2.83, -0.93, 14.3], [-9.33, -1.68, 15.14], [-10.14, -4.22, 15.15], [-3.78, -5.0, 16.33], [-2.73, -2.43, 16.31], [-8.94, -3.16, 16.44], [-1.89, -0.6, 16.38], [-10.07, -4.25, 17.71], [-0.84, -1.7, 17.71], [-3.02, -0.91, 18.23], [-3.6, -3.5, 18.23], [-4.89, -5.3, 6.58], [-5.93, -7.87, 6.58], [-8.49, -7.09, 6.73], [-6.66, -9.66, 6.73], [-8.01, -8.67, 7.68], [-7.14, -6.1, 7.68], [-4.99, -6.79, 8.61], [-5.84, -9.36, 8.61], [-8.08, -10.13, 9.8], [-7.07, -7.56, 9.8], [-4.58, -8.31, 9.83], [-6.24, -5.75, 9.83], [-5.82, -9.35, 11.04], [-5.0, -6.78, 11.04], [-7.16, -6.07, 11.85], [-7.99, -8.64, 11.85], [-4.89, -5.28, 13.08], [-5.93, -7.85, 13.08], [-8.39, -7.1, 13.08], [-6.76, -9.67, 13.08], [-8.01, -8.63, 14.3], [-7.16, -6.06, 14.31], [-4.99, -6.78, 15.13], [-5.85, -9.34, 15.12], [-8.1, -10.13, 16.28], [-7.03, -7.55, 16.28], [-4.62, -8.31, 16.37], [-6.18, -5.74, 16.38], [-5.73, -9.43, 17.68], [-5.02, -6.84, 17.67], [-7.19, -6.1, 18.26], [-7.85, -8.56, 18.19], [-9.22, -5.3, 6.58], [-10.26, -7.87, 6.58], [-4.16, -7.09, 6.73], [-10.99, -9.66, 6.73], [-3.69, -8.67, 7.68], [-2.81, -6.1, 7.68], [-9.31, -6.79, 8.61], [-10.17, -9.36, 8.61], [-12.41, -10.13, 9.8], [-11.39, -7.56, 9.8], [-8.91, -8.31, 9.83], [-10.57, -5.75, 9.83], [-10.15, -9.35, 11.04], [-9.32, -6.78, 11.04], [-2.83, -6.07, 11.85], [-3.66, -8.64, 11.85], [-9.22, -5.28, 13.08], [-10.25, -7.85, 13.08], [-4.06, -7.1, 13.08], [-11.09, -9.67, 13.08], [-3.66, -8.62, 14.3], [-2.83, -6.05, 14.31], [-9.32, -6.77, 15.13], [-10.17, -9.35, 15.14], [-12.49, -10.15, 16.21], [-11.37, -7.54, 16.31], [-8.95, -8.3, 16.38], [-10.54, -5.72, 16.4], [-9.99, -9.45, 17.72], [-9.38, -6.8, 17.63], [-2.9, -6.04, 18.29], [-12.15, -8.73, 18.14], [-10.15, -8.75, 31.9], [-9.08, -6.19, 29.43], [-10.88, -7.05, 28.38], [-8.36, -7.91, 28.25], [-10.16, -8.76, 27.22], [-9.08, -6.19, 25.02], [-10.16, -8.73, 22.77], [-8.38, -7.88, 21.73], [-10.89, -7.04, 21.55], [-9.09, -6.2, 20.49], [-0.77, -0.18, 31.9], [-4.03, -7.91, 29.43], [-5.83, -8.76, 28.38], [-11.96, -9.62, 28.25], [-0.78, -0.2, 27.22], [-4.03, -7.9, 25.02], [-0.78, -0.2, 22.78], [-11.97, -9.6, 21.76], [-5.84, -8.76, 21.61], [-4.06, -7.9, 20.59], [-4.38, -1.9, 31.9], [-7.64, -9.62, 29.43], [-5.11, -0.2, 28.38], [-2.58, -1.05, 28.25], [-4.39, -1.91, 27.22], [-7.63, -9.61, 25.02], [-4.37, -1.94, 22.74], [-2.56, -1.08, 21.74], [-5.1, -0.19, 21.62], [-7.63, -9.63, 20.63], [-7.99, -3.61, 31.9], [-6.91, -1.05, 29.43], [-8.72, -1.91, 28.38], [-6.19, -2.77, 28.25], [-8.0, -3.62, 27.22], [-6.91, -1.05, 25.02], [-7.99, -3.64, 22.71], [-6.17, -2.79, 21.7], [-8.71, -1.9, 21.58], [-6.9, -1.03, 20.62], [-2.94, -5.32, 31.9], [-1.87, -2.77, 29.43], [-3.67, -3.62, 28.38], [-9.8, -4.48, 28.25], [-2.95, -5.33, 27.22], [-1.86, -2.76, 25.02], [-2.94, -5.31, 22.7], [-9.79, -4.47, 21.67], [-3.65, -3.62, 21.51], [-1.83, -2.75, 20.49], [-6.54, -7.04, 31.9], [-5.47, -4.48, 29.43], [-7.27, -5.34, 28.38], [-4.75, -6.19, 28.25], [-6.55, -7.05, 27.22], [-5.47, -4.48, 25.02], [-6.57, -7.02, 22.74], [-4.77, -6.16, 21.7], [-7.28, -5.34, 21.52], [-5.47, -4.48, 20.48]], "largest_force_eV_per_A": 0.019}, "notes_on_the_results": {"known_limit": "Where a line on other endings gives only their values, their warnings weren't printed. Such an ending may have a field, charge in its bands, next to no gap or rearranged atoms, as about half of those in a test of junctions did. "}, "run_times": ["structure search with the learned potential PET-MAD and D3 (188 atoms): 485 s on 16 vCPUs (AMD EPYC).", "r²SCAN+rVV10 relaxation of a slab in our DFT code, 7 runs (60 to 188 atoms): 58 to 541 s each on 16 vCPUs (AMD EPYC, Intel Xeon).", "r²SCAN+rVV10 single point of a slab in our DFT code, 3 runs (188 atoms): 239 to 440 s each on 60 vCPUs (AMD EPYC).", "r²SCAN+rVV10 single point of a slab in our DFT code, 4 runs (60 to 128 atoms): 55 to 281 s each on 16 vCPUs (AMD EPYC, Intel Xeon)."]}